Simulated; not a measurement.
{"material": "Cd(0001) on B-ended MgB₂(0001) (aluminium diboride structure)", "family": "metal films on borides", "design": {"metal": "Cd(0001)", "substrate": "MgB2(0001):B"}, "interface": "Cd(0001) on B-ended MgB₂(0001) (aluminium diboride structure)", "metal_structure": "hcp", "model": "A clean film on a clean face, at 0 K. It is strained to a common cell with at least six of its atoms to a layer, and never to a smaller one or a multiple of that, even where the two lattices match, so it usually meets the face at many different sites. The work of adhesion is the work to part them, or twice the metal's surface energy if that is less. The contact angle follows from it by the Young–Dupré equation.", "method": "r²SCAN+rVV10 with PAW at 450 eV, in the DFT code. The learned potential PET-MAD searched for the face's reconstruction and the film's placing, and DFT relaxed the lowest that it found, with the ceramic's lower half held and the film's outer layers rigid. There is no dipole correction. Each material's crystal and surface energy, and an insulator's band edges, were calculated once beforehand, and aren't among this design's timed runs.", "check_against_measurements": {"summary": "The work of adhesion was compared with published wetting, mostly read at second hand (Samsonov 1973, Passerone 2006 and 2007, and others). Nearly all is of liquid drops, whose works were divided by 0.78, the median ratio of the liquids' measured tensions to the calculated surface energies. On 18 pairs, changes were 1.21 J/m² off, against 1.36 for predicting none. All 18 were calculated to wet fully, though 13 were measured at over 90°, perhaps on oxidised faces. Each value is then twice the metal's surface energy, whatever the substrate. With one disputed pair, Cu on TiB₂, the method is no better than predicting no change. The height is unchecked. Those pairs are all on TiB₂, ZrB₂ and HfB₂, so the other borides are unchecked, as are films of Sb, Bi and compounds.", "properties": {"work of adhesion": {"bar": "missed, with an error in a change of 1.21 J/m² where at most 0.45 was allowed, and 55% of signs right where 80% were needed", "least_change_taken_as_resolved": "1.3 J/m²"}}}, "known_limit": "The work to part is the strained film's, while the metal's surface energy is the unstrained one. The contact angle, the cap on the work of adhesion and any interface energy therefore mix the two, and may be biased where the strain changes the film's area by over 5%, as it does in this cell. The size of that bias wasn't calculated.", "warnings": ["This face's ending names its highest atoms, or an ionic crystal's highest cation, which needn't make up its whole outer plane."], "work_of_adhesion_J_per_m2": 0.92, "work_to_part_J_per_m2": 2.0, "work_to_part_before_sides_relax_J_per_m2": 2.09, "work_to_part_by_PET_MAD_J_per_m2": 1.84, "given_back_as_sides_relax_J_per_m2": {"film": 0.08, "ceramic": 0.01}, "contact_angle_degrees": 0, "metal_surface_energy_J_per_m2": 0.46, "ceramic_surface_energy_mean_of_both_faces_J_per_m2": 2.31, "first_layer_above_highest_ceramic_atom_angstrom": 2.17, "first_layer_to_nearest_ceramic_atom": {"Cd–Mg": {"least_angstrom": 3.8, "mean_angstrom": 4.08, "film_atoms": 7, "film_atoms_near_the_least": 4, "near_means_within_angstrom": 0.35}, "Cd–B": {"least_angstrom": 2.31, "mean_angstrom": 2.39, "film_atoms": 7, "film_atoms_near_the_least": 7, "near_means_within_angstrom": 0.35}}, "in_the_top_angstrom_of_a_cell_of_the_bare_face": "2 B", "area_angstrom2": 57.0, "film_principal_strains": [0.0332, 0.0332], "angle_as_laid_between_film_shortest_in_plane_bond_and_face_shortest_repeat_degrees": 21.8, "k_mesh": [4, 4, 1], "crystals": ["MgB₂ is indexed in P6/mmm, with a = 3.067 Å, c = 3.504 Å, as DFT relaxed it. It started from the Crystallography Open Database's entry 1000026, which PET-MAD relaxed first."], "structure_relaxed_by_PET_MAD": {"cell_angstrom": [[1.534, -7.97, 0.0], [7.669, -2.657, 0.0], [0.0, 0.0, 29.748]], "elements": ["Mg", "Mg", "Mg", "Mg", "Mg", "Mg", "Mg", "B", "B", "B", "B", "B", "B", "B", "B", "B", "B", "B", "B", "B", "B", "Mg", "Mg", "Mg", "Mg", "Mg", "Mg", "Mg", "B", "B", "B", "B", "B", "B", "B", "B", "B", "B", "B", "B", "B", "B", "Mg", "Mg", "Mg", "Mg", "Mg", "Mg", "Mg", "B", "B", "B", "B", "B", "B", "B", "B", "B", "B", "B", "B", "B", "B", "Cd", "Cd", "Cd", "Cd", "Cd", "Cd", "Cd", "Cd", "Cd", "Cd", "Cd", "Cd", "Cd", "Cd", "Cd", "Cd", "Cd", "Cd", "Cd", "Cd", "Cd", "Cd", "Cd", "Cd", "Cd", "Cd", "Cd", "Cd"], "positions_angstrom": [[7.669, -7.968, 5.5], [4.602, -7.968, 5.5], [6.136, -5.312, 5.5], [3.068, -5.312, 5.5], [4.602, -2.655, 5.5], [1.534, -2.655, 5.5], [1.534, -7.968, 5.5], [4.599, -6.196, 7.184], [1.532, -6.196, 7.184], [3.066, -3.54, 7.184], [7.667, -6.196, 7.184], [1.532, -0.883, 7.184], [6.133, -3.54, 7.184], [6.133, -8.853, 7.184], [6.138, -7.085, 7.185], [3.07, -7.085, 7.185], [4.604, -4.428, 7.185], [1.536, -4.428, 7.185], [3.07, -1.772, 7.185], [7.671, -4.428, 7.185], [7.671, -9.741, 7.185], [7.669, -7.97, 8.928], [4.601, -7.97, 8.928], [6.135, -5.313, 8.928], [3.068, -5.313, 8.928], [4.601, -2.656, 8.928], [1.534, -2.656, 8.928], [0.0, 0.0, 8.928], [4.603, -6.2, 10.645], [1.534, -6.201, 10.641], [3.07, -3.544, 10.639], [7.669, -6.202, 10.641], [1.534, -0.886, 10.642], [6.136, -3.543, 10.642], [6.137, -8.858, 10.642], [6.138, -7.086, 10.638], [3.068, -7.087, 10.639], [4.603, -4.429, 10.64], [1.535, -4.43, 10.645], [3.07, -1.775, 10.644], [7.671, -4.429, 10.644], [7.671, -9.743, 10.64], [7.674, -7.973, 12.365], [4.602, -7.973, 12.365], [6.139, -5.315, 12.367], [3.07, -5.314, 12.364], [4.604, -2.656, 12.366], [1.535, -2.658, 12.369], [1.534, -7.974, 12.364], [4.606, -6.201, 14.021], [1.546, -6.188, 14.064], [3.067, -3.544, 14.079], [7.679, -6.204, 14.069], [1.542, -0.895, 14.074], [6.141, -3.554, 14.077], [6.126, -8.86, 14.057], [6.132, -7.086, 14.069], [3.085, -7.084, 14.066], [4.605, -4.446, 14.055], [1.539, -4.43, 14.04], [3.07, -1.774, 14.05], [7.676, -4.436, 14.064], [7.669, -9.741, 14.091], [11.302, -15.064, 16.337], [12.142, -8.998, 16.345], [11.714, -12.02, 16.353], [14.652, -10.83, 16.193], [14.051, -13.854, 16.158], [9.306, -10.241, 16.07], [16.518, -15.843, 16.33], [8.647, -8.484, 18.781], [11.043, -10.366, 18.836], [10.625, -13.394, 18.88], [13.499, -12.26, 18.796], [13.035, -15.292, 18.838], [15.874, -14.136, 18.762], [13.913, -9.223, 18.853], [11.283, -15.041, 21.462], [12.159, -8.969, 21.462], [11.721, -12.005, 21.462], [14.569, -10.866, 21.462], [14.131, -13.902, 21.462], [9.311, -10.107, 21.462], [16.541, -15.8, 21.462], [8.653, -8.463, 24.248], [11.064, -10.36, 24.248], [10.625, -13.396, 24.248], [13.474, -12.258, 24.248], [13.036, -15.294, 24.248], [15.884, -14.156, 24.248], [13.912, -9.222, 24.248]]}, "structure_relaxed_by_DFT": {"cell_angstrom": [[1.534, -7.97, 0.0], [7.669, -2.657, 0.0], [0.0, 0.0, 29.748]], "elements": ["Mg", "Mg", "Mg", "Mg", "Mg", "Mg", "Mg", "B", "B", "B", "B", "B", "B", "B", "B", "B", "B", "B", "B", "B", "B", "Mg", "Mg", "Mg", "Mg", "Mg", "Mg", "Mg", "B", "B", "B", "B", "B", "B", "B", "B", "B", "B", "B", "B", "B", "B", "Mg", "Mg", "Mg", "Mg", "Mg", "Mg", "Mg", "B", "B", "B", "B", "B", "B", "B", "B", "B", "B", "B", "B", "B", "B", "Cd", "Cd", "Cd", "Cd", "Cd", "Cd", "Cd", "Cd", "Cd", "Cd", "Cd", "Cd", "Cd", "Cd", "Cd", "Cd", "Cd", "Cd", "Cd", "Cd", "Cd", "Cd", "Cd", "Cd", "Cd", "Cd", "Cd", "Cd"], "positions_angstrom": [[7.669, -7.968, 5.5], [4.602, -7.968, 5.5], [6.136, -5.312, 5.5], [3.068, -5.312, 5.5], [4.602, -2.655, 5.5], [1.534, -2.655, 5.5], [1.534, -7.968, 5.5], [4.599, -6.196, 7.184], [1.532, -6.196, 7.184], [3.066, -3.54, 7.184], [7.667, -6.196, 7.184], [1.532, -0.883, 7.184], [6.133, -3.54, 7.184], [6.133, -8.853, 7.184], [6.138, -7.085, 7.185], [3.07, -7.085, 7.185], [4.604, -4.428, 7.185], [1.536, -4.428, 7.185], [3.07, -1.772, 7.185], [7.671, -4.428, 7.185], [7.671, -9.741, 7.185], [7.669, -7.97, 8.928], [4.601, -7.97, 8.928], [6.135, -5.313, 8.928], [3.068, -5.313, 8.928], [4.601, -2.656, 8.928], [1.534, -2.656, 8.928], [0.0, 0.0, 8.928], [4.599, -6.196, 10.665], [1.532, -6.195, 10.67], [3.065, -3.539, 10.664], [7.666, -6.197, 10.666], [1.53, -0.883, 10.667], [6.133, -3.54, 10.672], [6.132, -8.853, 10.67], [6.139, -7.081, 10.667], [3.071, -7.083, 10.667], [4.603, -4.426, 10.666], [1.536, -4.424, 10.666], [3.071, -1.77, 10.667], [7.673, -4.425, 10.669], [7.672, -9.739, 10.673], [7.678, -7.962, 12.402], [4.601, -7.967, 12.404], [6.134, -5.308, 12.403], [3.071, -5.307, 12.401], [4.598, -2.644, 12.403], [1.533, -2.652, 12.407], [1.534, -7.972, 12.402], [4.607, -6.192, 14.071], [1.547, -6.181, 14.124], [3.066, -3.536, 14.134], [7.678, -6.188, 14.119], [1.545, -0.885, 14.131], [6.136, -3.539, 14.133], [6.137, -8.843, 14.105], [6.126, -7.078, 14.121], [3.075, -7.067, 14.126], [4.601, -4.428, 14.111], [1.536, -4.415, 14.091], [3.058, -1.763, 14.105], [7.668, -4.43, 14.119], [7.663, -9.729, 14.147], [11.279, -15.063, 16.367], [12.138, -8.993, 16.372], [11.7, -12.032, 16.386], [14.586, -10.864, 16.276], [14.068, -13.898, 16.25], [9.301, -10.205, 16.175], [16.53, -15.852, 16.364], [8.639, -8.494, 18.762], [11.053, -10.374, 18.799], [10.628, -13.412, 18.832], [13.489, -12.295, 18.78], [13.028, -15.318, 18.801], [15.89, -14.158, 18.757], [13.91, -9.238, 18.808], [11.281, -15.05, 21.34], [12.157, -8.978, 21.34], [11.719, -12.014, 21.34], [14.567, -10.876, 21.34], [14.129, -13.912, 21.34], [9.309, -10.117, 21.34], [16.539, -15.809, 21.34], [8.652, -8.472, 24.125], [11.062, -10.37, 24.125], [10.624, -13.406, 24.125], [13.472, -12.267, 24.125], [13.034, -15.303, 24.125], [15.882, -14.165, 24.125], [13.91, -9.231, 24.125]]}, "work_of_adhesion_is_capped": "The calculated work to part is larger than the metal's own work of cohesion, so the work of adhesion is the latter. The work to part is the interface's, and a margin of under about 0.1 J/m² doesn't settle which would break first.", "run_times": ["search of a film's placings with PET-MAD (91 atoms): 47 s on 16 vCPUs (AMD EPYC).", "r²SCAN+rVV10 relaxation of a slab, 5 runs (28 to 91 atoms): 100 to 252 s each on 16 vCPUs (Intel Xeon)."]}